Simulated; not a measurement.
{"formula": "Na2AgU2Se6", "space_group": "C2/m", "property": "orbital make-up of the electronic states", "method": {"name": "r²SCAN+rVV10, with Löwdin's projections of the states", "program": "our DFT code", "known_error": "In our tests on 61 crystals, our DFT code and VASP agreed within 0.05 eV on a centre and 1 point on a share nine times in ten, but another choice of orbitals often changes a share by 10 to 60% of itself, and typically moves a centre by 0.1 eV, or by 0.3 for an early metal's d and 0.7 for a metal's p."}, "notes": ["Our DFT code projects the states on free atoms' orbitals, made orthogonal by Löwdin's method, and our own script averages over energy, so counts and shares are approximate.", "A shell's centre is the mean energy of the middle 80% of its filled states, over all its element's atoms, and its marks are the means around their 10% and 90% points. Its count includes its share of the bonds, so a formally empty shell has one too.", "Energies are from the valence-band top, and states are counted down to −12 eV, or −17 for U 6d and Se 4p. A shell may have gaps between its marks, so its centre is a mean and needn't be a level. Weight in a distant band can pull a mark far out, and the centre too.", "In reality the 5f states of U are much changed by spin–orbit coupling and by correlation, which are left out, so their figures are only a rough guide.", "The shares of the highest filled and the lowest empty state are means over any states that are degenerate with them. Those within 0.3 eV can differ, since a flatter band nearby can outweigh that state.", "The rest of the states lies in shells that aren't named, such as most elements' outer s, or in no orbital, as between the atoms. Most metals' empty p shells aren't projected on, so their neighbours' counts and shares take in part of that weight.", "The d shell of U is wide enough to take in part of the neighbours' states, so its weight in the filled states can be too high.", "These states are calculated without spin–orbit coupling, which would split Se 4p, and could mix or swap the make-up of the band edges.", "The remaining notes are on the crystal's structure and ground state.", "A partly filled 5f shell has several states in r²SCAN, and a calculation can end in one that is up to 0.1 eV per atom above the lowest, with another gap and another ranking of the magnetic orders.", "The ground state's moments on uranium are the spins alone, without the orbital moments that spin–orbit coupling brings. The real moments on uranium, and their order, may be quite different, or they may vanish.", "r²SCAN puts the filled 5f levels of uranium too high and the empty ones too low, so the real gap may be much wider than r²SCAN's.", "The ground state's band edges weren't searched for again with spin–orbit coupling, so its gap with that may be too wide. The ground state's two gaps alone don't show whether spin–orbit coupling has inverted the bands.", "r²SCAN+rVV10 can choose the wrong magnetic order, or give one to a crystal that really has none."], "caution": "The crystal's structure or ground state is in some doubt; see the notes after the results.", "values": {"filled_shells": {"Ag 4d": {"electrons_per_atom": 9.9, "centre_eV": -3.52, "lower_mark_eV": -4.1, "upper_mark_eV": -1.9}, "U 6d": {"electrons_per_atom": 2.5, "centre_eV": null, "lower_mark_eV": null, "upper_mark_eV": -1.9}, "U 5f": {"electrons_per_atom": 2.8, "centre_eV": -1.16, "lower_mark_eV": -2.4, "upper_mark_eV": -0.3}, "Se 4p": {"electrons_per_atom": 4.5, "centre_eV": -2.57, "lower_mark_eV": -4.0, "upper_mark_eV": -1.2}}, "shares_within_0.3_eV_of_the_valence_band_top_percent": {"U 5f": 82, "Se 4p": 9, "U 6d": 6, "Ag 4d": 1, "the rest": 3}, "shares_within_0.3_eV_of_the_conduction_band_bottom_percent": {"U 5f": 82, "Se 4p": 10, "U 6d": 5, "the rest": 3}, "shares_of_the_highest_filled_state_percent": {"U 5f": 79, "Se 4p": 10, "U 6d": 8, "the rest": 3}, "shares_of_the_lowest_empty_state_percent": {"U 5f": 77, "Se 4p": 16, "U 6d": 4, "the rest": 2}}, "structure": {"cell": {"a": 6.975, "b": 12.393, "c": 7.173, "beta": 107.87}, "sites": [["Na", "4g", 0, 0.1576, 0], ["Ag", "2c", 0, 0, 0.5], ["U", "4h", 0, 0.3359, 0.5], ["Se", "4i", 0.2716, 0, 0.27], ["Se", "8j", 0.2484, 0.1765, 0.732]], "relaxed_in": "r²SCAN+rVV10", "starting_structure": "a calculated one from the Alexandria database"}, "ground_state": {"method": "r²SCAN+rVV10", "program": "our DFT code", "energy_above_hull_meV_per_atom": 23, "magnetic_order": "antiferromagnetic", "kind_of_order_is_decided_in_this_method": false}, "notes_on_the_results": {"notes": ["Part of U 6d lies far down, among the s bands, which pull its lower mark down to −12.7 eV, and can pull its centre too, which comes out at −4.41 eV, so neither is given as a value.", "The remaining notes are on the crystal's structure and ground state.", "The magnetic order is undecided, since the lowest states are too close to rank with confidence."]}, "run_times": {"this_property": ["Our DFT code, r²SCAN+rVV10 single point with density of states (22 atoms, 75 k-points, 400-point k-mesh for the density of states, spin-polarised): 11 min on 16 vCPUs (Intel Xeon)."]}}